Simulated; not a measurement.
{"formula": "Gd3ONTe2", "space_group": "Pnma", "property": "electric field gradients and quadrupole couplings", "method": {"name": "r²SCAN", "program": "dft", "known_error": "In our tests on 74 crystals, none a known magnet or with a U, 83 quadrupole couplings lay typically 10% from the measured ones, but small ones can be far off, and in four salts with nearly degenerate d orbitals Fe's Mössbauer splittings were mostly 1.6 to 3 times too large."}, "notes": ["The gradients are for atoms at rest. Vzz is the tensor's principal value of largest size. A coupling is the size of eQVzz/h, for the isotope's tabulated quadrupole moment Q (Stone, IAEA, INDC(NDS)-0833, 2021). A site's number counts its element's sites in the structure's order.", "Spin–orbit coupling is left out, which can move the gradients at and beside Gd and Te. In our tests it moved some heavy elements' by next to nothing, and Bi's in Bi₂Se₃ by over half.", "The gradient at Gd1, Gd2 and Gd3 is less sure than the known error says: in our tests on three metals, Gd's was 0.4 to 1.6 times the measured one.", "The gradients are those of the magnetic state, whose order, uneven filling of the orbitals or slight distortion can give a site a gradient or an asymmetry that the structure's symmetry forbids. Where it makes a site's atoms differ, the largest is given. An NQR line leaves out the hyperfine field of that order, which would split it.", "The remaining notes are on the crystal's structure and ground state.", "The gap in r²SCAN is typically 20 to 30% too narrow, by our tests.", "r²SCAN can choose the wrong magnetic order, or give one to a crystal that really has none."], "caution": "Some of these results are doubtful; see the notes after them.", "values": {"sites": {"Gd1": {"Vzz_1e21_V_per_m2": 18.5, "asymmetry": 0.34, "isotope": "155Gd", "quadrupole_coupling_size_MHz": 567, "highest_NQR_line_MHz": 289}, "Gd2": {"Vzz_1e21_V_per_m2": 20.7, "asymmetry": 0.76, "isotope": "155Gd", "quadrupole_coupling_size_MHz": 636, "highest_NQR_line_MHz": 347}, "Gd3": {"Vzz_1e21_V_per_m2": -19.1, "asymmetry": 0.3, "isotope": "155Gd", "quadrupole_coupling_size_MHz": 587, "highest_NQR_line_MHz": 298}, "O": {"Vzz_1e21_V_per_m2": -0.57, "asymmetry": 0.74, "isotope": "17O", "quadrupole_coupling_size_MHz": 0.356, "highest_NQR_line_MHz": 0.098}, "N": {"Vzz_1e21_V_per_m2": -1.45, "asymmetry": 0.2, "Vzz_axis": "towards a neighbouring Gd", "isotope": "14N", "quadrupole_coupling_size_MHz": 0.715, "highest_NQR_line_MHz": 0.572}, "Te1": {"Vzz_1e21_V_per_m2": 5.12, "asymmetry": 0.29}, "Te2": {"Vzz_1e21_V_per_m2": -4.46, "asymmetry": 0.9}}}, "structure": {"cell": {"a": 13.458, "b": 4.096, "c": 12.21}, "sites": [["Gd", "4c", 0.0223, 0.25, 0.1208], ["Gd", "4c", 0.189, 0.25, 0.8526], ["Gd", "4c", 0.3949, 0.25, 0.1154], ["O", "4c", 0.0404, 0.25, 0.9333], ["N", "4c", 0.3697, 0.25, 0.2894], ["Te", "4c", 0.2722, 0.25, 0.5726], ["Te", "4c", 0.4337, 0.25, 0.848]], "relaxed_in": "r²SCAN", "starting_structure": "a calculated one from the Materials Project"}, "ground_state": {"method": "r²SCAN", "program": "dft", "energy_above_hull_meV_per_atom": 0, "magnetic_order": "antiferromagnetic"}, "notes_on_the_results": {"notes": ["By Löwdin's projections, N's p orbital along the axis of Vzz holds 1.41 electrons, and the two across it 1.39 each on average. These counts move charge from anions to cations, so they compare only between sites with like neighbours, and to about 0.03 electron. In our tests an imbalance of under 0.2 electron followed the gradient poorly.", "Where the asymmetry is near 1, Vzz's sign and axis say little."]}, "run_times": {"this_property": ["r²SCAN single point with electric field gradients (28 atoms, 81 k-points, spin-polarised): 1.8 min on 16 vCPUs (AMD EPYC).", "r²SCAN single point (28 atoms, 81 k-points, spin-polarised): 3.9 min on 16 vCPUs (AMD EPYC).", "Together these used 91 vCPU-minutes."]}}